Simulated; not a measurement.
{"formula": "C16H10Fe4O12S4", "space_group": "P-1", "property": "band gap", "method": {"name": "HSE06, without phonons or spin–orbit coupling, but for the values that name the coupling", "program": "dft", "known_error": ""}, "notes": ["If this gap lies between the filled and the empty d levels of Fe, HSE06 may overstate it, since in pyrite it sets such levels over 1 eV farther apart than GW does (Zhang and Jiang, 2021, Front. Chem. 9, 747972).", "Coordinates of k are in the reciprocal axes of the conventional cell."], "values": {"band_gap_eV": 3.29, "gap_type": "direct", "valence_top_at": "Γ", "conduction_bottom_at": "Γ", "least_direct_gap_eV": 3.29, "band_gap_with_spin_orbit_eV": 3.29}, "structure": {"cell": {"a": 8.161, "b": 9.12, "c": 9.671, "alpha": 85.23, "beta": 70.76, "gamma": 65.58}, "sites": [["Fe", "2i", 0.1581, 0.2667, 0.1316], ["Fe", "2i", 0.1843, 0.9959, 0.2251], ["H", "2i", 0.14, 0.4084, 0.5792], ["H", "2i", 0.2459, 0.4614, 0.403], ["H", "2i", 0.3405, 0.1152, 0.5043], ["H", "2i", 0.3841, 0.3708, 0.5183], ["H", "2i", 0.4531, 0.1649, 0.3284], ["C", "2i", 0.0592, 0.9631, 0.6938], ["C", "2i", 0.0925, 0.6265, 0.8134], ["C", "2i", 0.1679, 0.2453, 0.9491], ["C", "2i", 0.1955, 0.9019, 0.0684], ["C", "2i", 0.2312, 0.4265, 0.1189], ["C", "2i", 0.2872, 0.8214, 0.315], ["C", "2i", 0.2692, 0.3713, 0.4841], ["C", "2i", 0.3225, 0.2044, 0.4218], ["O", "2i", 0.1696, 0.2319, 0.8316], ["O", "2i", 0.2187, 0.9318, 0.643], ["O", "2i", 0.1993, 0.8446, 0.9657], ["O", "2i", 0.2546, 0.5594, 0.7785], ["O", "2i", 0.2779, 0.53, 0.1128], ["O", "2i", 0.3524, 0.707, 0.3716], ["S", "2i", 0.1243, 0.2081, 0.3696], ["S", "2i", 0.4345, 0.0527, 0.1086]], "relaxed_in": "r²SCAN+rVV10", "starting_structure": "a measured one from the Crystallography Open Database"}, "ground_state": {"method": "r²SCAN+rVV10", "program": "dft", "energy_above_hull_meV_per_atom": 272, "band_gap_eV": 2.42, "magnetic_order": "none"}, "notes_on_the_results": {"notes": ["The valence bands are as high at the zone-boundary point k = (0, 0, 0.5), to within 0.01 eV.", "Spin–orbit coupling doesn't change the gap in r²SCAN on this structure, and so is taken not to change HSE06's.", "The remaining notes are on the crystal's structure and ground state.", "Its volume ends 9% smaller than in the measured structure from which it began. The calculation leaves out thermal and zero-point expansion."]}, "run_times": {"this_property": ["HSE06 single point with band energies (46 atoms, 18 k-points, bands at 6 k-points): 40 s on 32 vCPUs (Intel Xeon).", "r²SCAN single point, 2 runs (46 atoms): 6 s (18 k-points) and 18 s (75 k-points) on 16 vCPUs (AMD EPYC).", "r²SCAN single point with band energies, 2 runs (46 atoms, 18 k-points): 9 s (bands at 16 k-points) and 18 s (bands at 97 k-points) on 16 vCPUs (AMD EPYC).", "r²SCAN+SOC single point with band energies (46 atoms, 18 k-points, with a search for the band edges over many further k-points): 33 s on 16 vCPUs (Intel Xeon).", "Together these used 44 vCPU-minutes.", "Of these, the runs added for a study of the band edges with spin–orbit coupling (methods run: r²SCAN, r²SCAN+SOC) used 22 vCPU-minutes.", "A calculation may also rest on runs that weren't added for it."]}}